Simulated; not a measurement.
{"property": "adsorption energy", "adsorbate": "MoF6", "adsorbate_name": "molybdenum hexafluoride", "adsorbate_formula": "F6Mo", "surface": "θ-TaN(0001), with a full layer of NH in the places of the next N", "series": ["Adsorption of compounds of Mo on θ-TaN(0001), with a full layer of NH in the places of the next N, changing the ligands", "Adsorption of the compounds MF6 on θ-TaN(0001), with a full layer of NH in the places of the next N, changing the central atom M", "Adsorption of MoF6 on NHx-ended nitrides, changing the nitride"], "definition": "The energy of the slab with one adsorbate, less those of the relaxed clean slab and the free adsorbate, so that a negative one means binding. It has no zero-point, thermal or spin–orbit term.", "method": "Plane-wave PAW DFT, with a dipole correction and Gaussian smearing of 0.2 eV, extrapolated to none. r²SCAN+rVV10 relaxed the slabs at a cutoff of 570 eV with a shifted 2×2 mesh, and their energies are single points with a shifted 3×3 mesh. rev-vdW-DF2 and vdW-DF2 each relaxed the lowest structure and its references again, with no search of its own (so a looser form may be lower in it) and with the slab scaled to its own lattice, at 510 eV (570 for vdW-DF2). The free adsorbate is in a box, at Γ with 0.01 eV of smearing. The DFT code's cutoffs are the middle of a smooth edge, and its single points have its search for lower electronic states. Its runs with the adsorbate are spin-polarised, with a free moment.", "slab": "The slab was cut from the bulk crystal, with 7 atomic layers, and Ta outermost on both sides. The lowest 3 are held at the bulk's places. Its cell has 48 Ta, 48 N and 12 H, and one adsorbate on one side, which is 1.12 per nm².", "search": "The learned potential PET-MAD with D3 and another learned potential proposed poses from 240 starts and 48 further moves. DFT took a few steps in 10 trials, and went on to relax 3. The search was for the whole molecule, and didn't look for its reactions, whose products may lie much lower. Starts were put in contact, so a barrier may lie between the gas and a structure here.", "known_errors": "This sort of face wasn't checked against measurements. On others r²SCAN+rVV10 mostly bound small adsorbates too strongly, with mean errors of 23% for atoms, radicals and CO on bare metals, 31% for other molecules there and 41% on bare conducting compounds. Against the RPA on its own structures, on Cu, Ru, Mo and TiN, r²SCAN+rVV10 bound molecules more strongly by 0.42 eV on average (44%, in 38 cases), and atoms and radicals by 0.45 eV (12%, in 17). rev-vdW-DF2 did so by 21% and 13%. In 70 random cases, two searches that were at least as thorough as this one differed by over 0.05 eV in five (by up to 1.2 eV, or about 50%), and in a sixth only one of them found a minimum with the molecule whole. So a lower structure is missed in a few per cent or more. In 25 cases, 1.3 to 2 times the area moved the energy by 0.02 eV on average (1%), and 0.19 at most. On ten metallic faces two more held layers moved CO's and O's energies by 0.06 eV on average (2%), and by 0.13 at most.", "notes": ["This structure is in effect an addition, in which its F atoms have largely pulled a Ta out of the surface.", "θ-TaN has the structure of WC, and isn't the usual hexagonal phase, ε. Barrier films are mostly cubic or amorphous. The full, ordered layer is an idealised ending."], "adsorption_energy_eV": {"r²SCAN+rVV10": -1.91, "rev-vdW-DF2": -0.97, "vdW-DF2": -2.4}, "agreement": "The 3 functionals agree on the sign. They span 1.43 eV, or 75% of r²SCAN+rVV10's value.", "in_r²SCAN+rVV10": {"geometry": {"about": "A bond here is a distance within 0.4 Å of the sum of two covalent radii, or 0.3 Å with H.", "binding": "Its Mo is bonded to 1 Ta of the surface; 3 of its F are each bonded to 1 Ta of the surface. It accepts 2 hydrogen bonds. Within the slab 3 Ta–N bonds opened.", "bonds_to_the_surface": {"adsorbate Mo (which had bonds to 6 F) to surface Ta (which had 6 N among its neighbours)": {"ang": [2.63], "bond_index_ICOBI": [0.71]}, "adsorbate F (which had bonds to 1 Mo) to surface Ta (which had 6 N among its neighbours)": {"ang": [2.14, 2.14, 2.14], "bond_index_ICOBI": [0.33, 0.34, 0.34]}}, "hydrogen_bonds_ang": [{"surface N–H···F": 2.01}, {"surface N–H···F": 2.01}], "height_of_its_lowest_F_over_the_outermost_N_ang": 2.3, "its_most_changed_bonds_free_and_adsorbed_ang": {"Mo–F": [[1.829, 2.123], [1.829, 2.123], [1.829, 2.077], [1.829, 1.863]]}, "largest_move_in_the_slab_but_for_H_ang": {"Ta": 2.26}, "shortest_distance_to_its_periodic_images_ang": 6.61}, "parts_of_the_energy_eV": {"straining_the_slab": 4.04, "straining_the_adsorbate": 2.91, "joining_the_two_in_those_shapes": -8.86}, "rVV10's_term_within_the_whole_eV": -0.14, "bader_charges_e": {"net_on_the_adsorbate's_atoms": -1.66, "at_its_closest_bonds_before_and_after": {"adsorbate Mo (which had bonds to 6 F)": [3.25, 2.38], "adsorbate F (which had bonds to 1 Mo)": [-0.54, -0.72], "surface Ta (which had 6 N among its neighbours)": [1.88, 2.56]}}, "dipole_of_the_free_adsorbate_debye": 0.0, "work_function_clean_and_covered_eV": [2.97, 5.63], "d_band_centre_of_the_clean_site_from_the_fermi_level_eV": {"Ta": 2.13}, "moments_muB": {"free_adsorbate": 0.0, "clean_slab": 0.0, "slab_with_the_adsorbate": 0.75, "of_which_on_the_adsorbate_by_hirshfeld": 0.99}, "other_relaxed_structures": [{"binding": "No atom of it is within bonding distance of the surface, and it has no ordinary hydrogen bond.", "spin": "Unlike the main structure, this one was calculated without spin, and wasn't tested for a magnetic state.", "energy_from_the_same_zero_eV": -1.38}], "structure": {"about": "In Å, from the slab's nearest atom, with z along the outward normal.", "cell_ang": [[10.15, 0.0, 0.0], [-5.075, 8.79, 0.0], [0.0, 0.0, 32.0]], "adsorbate": ["Mo -3.01 0.30 2.70", "F -2.08 1.91 2.71", "F -3.89 -1.23 1.60", "F -4.28 1.36 1.36", "F -4.47 0.41 3.84", "F -1.46 -0.27 1.36", "F -2.18 -0.91 3.84"], "nearest_atoms_of_the_slab": ["H 0.00 0.00 0.00", "H -4.78 2.76 0.00", "Ta -3.14 0.07 0.08", "H -1.92 -2.06 0.00", "H -5.60 0.06 0.00", "H -4.77 -2.74 0.01", "N -4.97 -0.01 -0.81", "N -2.30 -1.55 -0.81", "H -1.92 2.18 0.06", "N 0.10 0.02 -1.01", "N -4.81 2.85 -1.01", "N -2.25 1.63 -0.74", "N -4.81 -2.82 -1.00", "H 0.24 -2.85 0.03", "H -7.37 1.54 0.03", "H 0.26 2.92 0.03", "H -2.37 4.44 0.03", "H -7.38 -1.49 0.03", "H -2.38 -4.38 0.03", "Ta -0.66 -1.50 -2.21", "Ta -5.75 1.44 -2.21", "N -2.28 1.56 -3.66", "N -4.97 0.01 -3.68", "N -2.28 -1.54 -3.68"]}}, "as_the_other_functionals_relaxed_it": {"rev-vdW-DF2": {"lattice_longer_by_percent": 0.3, "bond_from_its_Mo_to_Ta_ang": 2.66}, "vdW-DF2": {"lattice_longer_by_percent": 2.7, "bond_from_its_Mo_to_Ta_ang": 2.73}}, "orbital_levels_from_the_vacuum_eV": {"about": "An empty level within 1.2 eV of the vacuum is left out.", "r²SCAN+rVV10": {"free_adsorbate": {"highest_filled": -11.13, "lowest_empty": -6.26}}}, "runs_below": "They are those on the slab with its adsorbate, and any that ran out of memory. The references' had like inputs, and are left out with their warnings. The first steps were stopped after six on purpose, which the DFT code can call a failure.", "run_times": ["relaxations with a learned potential, and not DFT (115 atoms): 35 s on one shared H100.", "search for poses with the learned potential PET-MAD-S 1.6.0 and D3 (115 atoms): 894 s on 16 vCPUs (Intel Xeon).", "r²SCAN+rVV10 first steps from several poses in the DFT code, 3 runs (115 atoms): 876 to 2,377 s each on 8 vCPUs (AMD EPYC, Intel Xeon).", "r²SCAN+rVV10 relaxation, 2 runs (115 atoms): 284 to 941 s each on 8 vCPUs (Intel Xeon).", "run in the DFT code that needed more memory, 2 runs: 3,381 to 5,872 s each on 16 vCPUs (Intel Xeon).", "r²SCAN+rVV10 single point, 2 runs (115 atoms): 3,718 to 6,916 s each on 32 vCPUs (Intel Xeon).", "run in the DFT code that needed more memory, 3 runs: 307 to 1,484 s each on 8 vCPUs (AMD EPYC, Intel Xeon).", "r²SCAN+rVV10 relaxation (115 atoms): 872 s on 16 vCPUs (AMD EPYC).", "r²SCAN+rVV10 single point (115 atoms): 2,730 s on 8 vCPUs (Intel Xeon).", "rev-vdW-DF2 relaxation (115 atoms): 662 s on 8 vCPUs (Intel Xeon).", "rev-vdW-DF2 single point (115 atoms): 780 s on 16 vCPUs (AMD EPYC).", "vdW-DF2 relaxation (115 atoms): 369 s on 16 vCPUs (AMD EPYC).", "vdW-DF2 single point (115 atoms): 1,231 s on 16 vCPUs (Intel Xeon)."]}